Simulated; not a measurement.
{"series": "Permittivity and gap: rock-salt MgO with 2 Be for Mg in 16 formula units, with its cations in a quasi-random order, as a (hkl) film at 0% biaxial strain", "what_changes": "the film's plane", "about": "These values are gathered from the members' own records, and the series may have further members that aren't given here. A pair of members is compared in the methods that have both. The methods disagree on it if two put it in opposite orders, each by more than any stated margin, and it's otherwise too close to tell if one is within that margin. Signs are counted likewise. A percentage is null where the mean size is within the margin. Agreement between methods doesn't show that they're right.", "quantities": [{"quantity": "1000 over the static permittivity normal to the film", "methods_and_checks": ["DFT in VASP at 0 K, in small ordered cells, from structures that the learned potential PET-MAD proposed. Each functional has its own relaxations. Of the checks against measurements that bear on such cells, r²SCAN+rVV10 passed 2 and missed 2, as the members' records say. It missed the check of changes with doping and alloying. A doped cell is one arrangement in one shape of cell, either of which can decide the sign of a change. Measured films of about Mg₁₃Be₃O₁₆ have a permittivity of 18 (Lee and others), nearly twice MgO's, which this method misses: r²SCAN+rVV10 gives about 9.6, against MgO's 9.5."], "members": [{"member": "(001)", "note": "By formal charges, its ions' shifts give a polarisation in µC/cm² of 19.7 in r²SCAN+rVV10, 19.2 in PBEsol and 18.8 in the LDA.", "r²SCAN+rVV10": 106.0, "PBEsol": 99.3, "LDA": 104.3}, {"member": "(111)", "note": "By formal charges, its ions' shifts give a polarisation in µC/cm² of 19.7 in r²SCAN+rVV10, 19.2 in PBEsol and 18.8 in the LDA.", "r²SCAN+rVV10": 105.3, "PBEsol": 99.0, "LDA": 104.4}], "agreement": {"margin": 0.8, "all methods": {"on_each_member's_sign": {"agree": 2, "disagree": 0}, "on_each_pair's_order": {"agree": 0, "disagree": 0, "too_close_to_tell": 1}}, "PBEsol against r²SCAN+rVV10": {"on_each_member's_sign": {"agree": 2, "disagree": 0}, "on_each_pair's_order": {"agree": 0, "disagree": 0, "too_close_to_tell": 1}, "mean_difference": -6.5, "mean_absolute_difference_as_percent_of_the_mean_size": 6.2, "mean_absolute_difference_in_changes_between_members_as_percent_of_their_mean_size": null}, "LDA against r²SCAN+rVV10": {"on_each_member's_sign": {"agree": 2, "disagree": 0}, "on_each_pair's_order": {"agree": 0, "disagree": 0, "too_close_to_tell": 1}, "mean_difference": -1.3, "mean_absolute_difference_as_percent_of_the_mean_size": 1.2, "mean_absolute_difference_in_changes_between_members_as_percent_of_their_mean_size": null}}}, {"quantity": "1000 over the mean static permittivity", "methods_and_checks": ["DFT in VASP at 0 K, in small ordered cells, from structures that the learned potential PET-MAD proposed. Each functional has its own relaxations. Of the checks against measurements that bear on such cells, r²SCAN+rVV10 passed 2 and missed 2, as the members' records say. It missed the check of changes with doping and alloying. A doped cell is one arrangement in one shape of cell, either of which can decide the sign of a change. Measured films of about Mg₁₃Be₃O₁₆ have a permittivity of 18 (Lee and others), nearly twice MgO's, which this method misses: r²SCAN+rVV10 gives about 9.6, against MgO's 9.5."], "members": [{"member": "(001)", "note": "By formal charges, its ions' shifts give a polarisation in µC/cm² of 19.7 in r²SCAN+rVV10, 19.2 in PBEsol and 18.8 in the LDA.", "r²SCAN+rVV10": 103.0, "PBEsol": 96.7, "LDA": 101.6}, {"member": "(111)", "note": "By formal charges, its ions' shifts give a polarisation in µC/cm² of 19.7 in r²SCAN+rVV10, 19.2 in PBEsol and 18.8 in the LDA.", "r²SCAN+rVV10": 103.0, "PBEsol": 96.7, "LDA": 101.6}], "agreement": {"margin": 0.8, "all methods": {"on_each_member's_sign": {"agree": 2, "disagree": 0}, "on_each_pair's_order": {"agree": 0, "disagree": 0, "too_close_to_tell": 1}}, "PBEsol against r²SCAN+rVV10": {"on_each_member's_sign": {"agree": 2, "disagree": 0}, "on_each_pair's_order": {"agree": 0, "disagree": 0, "too_close_to_tell": 1}, "mean_difference": -6.3, "mean_absolute_difference_as_percent_of_the_mean_size": 6.1, "mean_absolute_difference_in_changes_between_members_as_percent_of_their_mean_size": null}, "LDA against r²SCAN+rVV10": {"on_each_member's_sign": {"agree": 2, "disagree": 0}, "on_each_pair's_order": {"agree": 0, "disagree": 0, "too_close_to_tell": 1}, "mean_difference": -1.4, "mean_absolute_difference_as_percent_of_the_mean_size": 1.4, "mean_absolute_difference_in_changes_between_members_as_percent_of_their_mean_size": null}}}, {"quantity": "the permittivity between fields of ±1 MV/cm normal to the film", "methods_and_checks": ["DFT in VASP at 0 K, in small ordered cells, from structures that the learned potential PET-MAD proposed. Each functional has its own relaxations. For such cells it has no check against measurements. A doped cell is one arrangement in one shape of cell, either of which can decide the sign of a change."], "members": [{"member": "(001)", "r²SCAN+rVV10": 9.45, "PBEsol": 10.1, "LDA": 9.58}, {"member": "(111)", "r²SCAN+rVV10": 9.5, "PBEsol": 10.1, "LDA": 9.59}], "agreement": {"margin": 0.3, "all methods": {"on_each_member's_sign": {"agree": 2, "disagree": 0}, "on_each_pair's_order": {"agree": 0, "disagree": 0, "too_close_to_tell": 1}}, "PBEsol against r²SCAN+rVV10": {"on_each_member's_sign": {"agree": 2, "disagree": 0}, "on_each_pair's_order": {"agree": 0, "disagree": 0, "too_close_to_tell": 1}, "mean_difference": 0.625, "mean_absolute_difference_as_percent_of_the_mean_size": 6.6, "mean_absolute_difference_in_changes_between_members_as_percent_of_their_mean_size": null}, "LDA against r²SCAN+rVV10": {"on_each_member's_sign": {"agree": 2, "disagree": 0}, "on_each_pair's_order": {"agree": 0, "disagree": 0, "too_close_to_tell": 1}, "mean_difference": 0.11, "mean_absolute_difference_as_percent_of_the_mean_size": 1.2, "mean_absolute_difference_in_changes_between_members_as_percent_of_their_mean_size": null}}}, {"quantity": "the gap, in eV", "methods_and_checks": ["DFT in VASP at 0 K, in small ordered cells, from structures that the learned potential PET-MAD proposed. Each functional has its own relaxations, but for the hybrids and any G₀W₀, which are on the r²SCAN+rVV10 structures. Of the checks against measurements that bear on such cells, HSE06 passed 1 and missed none, as the members' records say. A doped cell is one arrangement in one shape of cell, either of which can decide the sign of a change."], "members": [{"member": "(001)", "r²SCAN+rVV10": 5.5, "PBEsol": 4.46, "LDA": 4.85, "HSE06": 6.44, "dielectric-dependent hybrid": 7.84}, {"member": "(111)", "r²SCAN+rVV10": 5.5, "PBEsol": 4.46, "LDA": 4.85, "HSE06": 6.44, "dielectric-dependent hybrid": 7.84}], "agreement": {"margin": 0.02, "all methods": {"on_each_member's_sign": {"agree": 2, "disagree": 0}, "on_each_pair's_order": {"agree": 0, "disagree": 0, "too_close_to_tell": 1}}, "PBEsol against r²SCAN+rVV10": {"on_each_member's_sign": {"agree": 2, "disagree": 0}, "on_each_pair's_order": {"agree": 0, "disagree": 0, "too_close_to_tell": 1}, "mean_difference": -1.04, "mean_absolute_difference_as_percent_of_the_mean_size": 18.9, "mean_absolute_difference_in_changes_between_members_as_percent_of_their_mean_size": null}, "LDA against r²SCAN+rVV10": {"on_each_member's_sign": {"agree": 2, "disagree": 0}, "on_each_pair's_order": {"agree": 0, "disagree": 0, "too_close_to_tell": 1}, "mean_difference": -0.65, "mean_absolute_difference_as_percent_of_the_mean_size": 11.8, "mean_absolute_difference_in_changes_between_members_as_percent_of_their_mean_size": null}, "HSE06 against r²SCAN+rVV10": {"on_each_member's_sign": {"agree": 2, "disagree": 0}, "on_each_pair's_order": {"agree": 0, "disagree": 0, "too_close_to_tell": 1}, "mean_difference": 0.94, "mean_absolute_difference_as_percent_of_the_mean_size": 17.1, "mean_absolute_difference_in_changes_between_members_as_percent_of_their_mean_size": null}, "dielectric-dependent hybrid against r²SCAN+rVV10": {"on_each_member's_sign": {"agree": 2, "disagree": 0}, "on_each_pair's_order": {"agree": 0, "disagree": 0, "too_close_to_tell": 1}, "mean_difference": 2.34, "mean_absolute_difference_as_percent_of_the_mean_size": 42.5, "mean_absolute_difference_in_changes_between_members_as_percent_of_their_mean_size": null}}}]}